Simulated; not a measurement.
{"formula": "Cs2TlLaBr6", "space_group": "P2_1/c", "property": "electric field gradients and quadrupole couplings", "method": {"name": "r²SCAN+rVV10", "program": "dft", "known_error": "In our tests on 74 crystals, 83 quadrupole couplings of various elements lay typically 10% from the measured ones, and within 25% four times in five, though small ones can be far off."}, "notes": ["The gradients are for atoms at rest. Vzz is the tensor's principal value of largest size. A coupling is the size of eQVzz/h, for the isotope's tabulated quadrupole moment Q (Stone, IAEA, INDC(NDS)-0833, 2021). A site's number counts its element's sites in the structure's order.", "Spin–orbit coupling is left out, which can move the gradients at and beside Tl. In our tests it moved some heavy elements' by next to nothing, and Bi's in Bi₂Se₃ by over half.", "We haven't compared a gradient at Tl with measurement, so the known error doesn't cover it.", "The remaining notes are on the crystal's structure and ground state.", "Without spin–orbit coupling, the gap in r²SCAN+rVV10 of a halide of Tl or Pb is typically about 10% too narrow.", "With spin–orbit coupling a gap in r²SCAN+rVV10 is usually too narrow, so it needn't be nearer the real one than the gap without."], "values": {"sites": {"Cs": {"Vzz_1e21_V_per_m2": -2.19, "asymmetry": 0.74, "isotope": "133Cs", "quadrupole_coupling_size_MHz": 0.181, "highest_NQR_line_MHz": 0.037}, "Tl": {"Vzz_1e21_V_per_m2": 3.78, "asymmetry": 0.32}, "La": {"Vzz_1e21_V_per_m2": 2.39, "asymmetry": 0.53, "isotope": "139La", "quadrupole_coupling_size_MHz": 11.9, "highest_NQR_line_MHz": 2.48}, "Br1": {"Vzz_1e21_V_per_m2": 6.51, "asymmetry": 0.27, "Vzz_axis": "at 20° to its shortest bond (to La)", "isotope": "79Br", "quadrupole_coupling_size_MHz": 48.6, "highest_NQR_line_MHz": 24.6}, "Br2": {"Vzz_1e21_V_per_m2": 7.05, "asymmetry": 0.34, "Vzz_axis": "towards a neighbouring La", "isotope": "79Br", "quadrupole_coupling_size_MHz": 52.6, "highest_NQR_line_MHz": 26.8}, "Br3": {"Vzz_1e21_V_per_m2": 6.74, "asymmetry": 0.5, "Vzz_axis": "at 14° to its shortest bond (to La)", "isotope": "79Br", "quadrupole_coupling_size_MHz": 50.3, "highest_NQR_line_MHz": 26.2}}}, "structure": {"cell": {"a": 7.79, "b": 8.837, "c": 14.04, "beta": 122.11}, "sites": [["Cs", "4e", 0.2127, 0.0874, 0.7535], ["Tl", "2a", 0, 0, 0], ["La", "2d", 0.5, 0, 0.5], ["Br", "4e", 0.1422, 0.1708, 0.458], ["Br", "4e", 0.2899, 0.708, 0.4541], ["Br", "4e", 0.3533, 0.0218, 0.2606]], "relaxed_in": "r²SCAN+rVV10", "starting_structure": "a calculated one from the Alexandria database"}, "ground_state": {"method": "r²SCAN+rVV10", "program": "dft", "energy_above_hull_meV_per_atom": 40, "magnetic_order": "none"}, "notes_on_the_results": {"notes": ["By Löwdin's projections, Br1's p orbital along the axis of Vzz holds 1.74 electrons, and the two across it 1.83 each on average; Br2's p orbital along the axis of Vzz holds 1.73 electrons, and the two across it 1.84 each on average; Br3's p orbital along the axis of Vzz holds 1.73 electrons, and the two across it 1.83 each on average. These counts move charge from anions to cations, so they compare only between sites with like neighbours, and to about 0.03 electron. In our tests an imbalance of under 0.2 electron followed the gradient poorly."]}, "run_times": {"this_property": ["r²SCAN+rVV10 single point with electric field gradients (20 atoms, 60 k-points): 27 s on 16 vCPUs (Intel Xeon).", "r²SCAN+rVV10 single point (20 atoms, 60 k-points): 35 s on 16 vCPUs (Intel Xeon).", "Together these used 17 vCPU-minutes."]}}